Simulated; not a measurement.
{"subject": "A step of wet etching: the Si–N bond of Si(NH₂)₂F–NHSiH₃, attacked in water by HF₂⁻, with 4 further water molecules", "context": "The cluster is a free molecule that stands for one site of silicon nitride, with no lattice to hold it. The etchant is met in buffered and dilute HF. Clusters and etchants are crossed systematically, so this needn't be a workable etch, and one step's rate isn't a film's etch rate.", "cluster_smiles": "N[Si:1](N)(F)[NH:2][SiH3]", "etchant_smiles": "[F-:3].F", "numbered_atoms": "1 is the centre, 2 leaves it, and 3 or an atom like it attacks. Protons on N, O, S and halogens are free to move, so the names are of the starting forms.", "total_charge": -1, "method": {"search": "A learned potential (OrbMol-v2), with a correction for the solvent that we fitted to DFT, searched at random for the complexes, intermediates and saddles, with protons passing directly or by way of the other molecules. It kept only paths on which the named etchant breaks the named bond, though a water may bind the centre too, and which leave the cluster's other bonds whole. So an attack by another of the molecules, on another bond or on a capping group may be faster. Most of that search ran on a quicker network that we taught to copy the potential, which then refined the lowest. All structures are closed shells, so no path by way of radicals, or of the solid's own electrons and holes, was searched.", "structures_and_vibrations": "B3LYP-D4 in PySCF, in a C-PCM continuum of water with SMD's radii (but at least 2 Å for metals), then converged the lowest candidates, followed each saddle downhill to both its ends by relaxations in short steps, and gave the vibrations, by differences of its forces. Its basis is def2-SVP on H to F, and def2-TZVP on heavier atoms without the main groups' f functions, with diffuse functions on N, chalcogens and halogens. Every structure, vibration and energy here is from DFT or beyond. ", "energies": "Final energies are single points by PySCF, in the def2-TZVPD basis with density fitting, in SMD's continuum of water at 25 °C, with SMD18's radii for Br and I and at least 2 Å for each metal. Elements past Kr have def2's scalar-relativistic core potentials, and there is no other relativity, no spin–orbit coupling and no counterpoise correction. The second continuum is C-PCM, with 1.2 times the van der Waals radii (1.32 Å for H, and at least 2.4 Å for metals) and no surface tensions. The values in a vacuum are on the same structures. There most ions with two or more negative charges don't bind their last electrons, which only the basis holds in. CCSD(T) is a composite estimate of its basis limit in a vacuum, with ωB97M-V's solvation energy added: Hartree–Fock in quadruple zeta, MP2's correlation extrapolated from triple and quadruple zeta (both by PySCF), and Psi4's DLPNO-CCSD(T) less its local MP2 in triple zeta, with its normal cut-offs, but for a tight one on pairs and looser ones on triples. The bases are jun-cc-pV(n+d)Z for H, B to F and Al to Cl, cc-pwCVnZ for the d block, and aug-cc-pwCVnZ less its highest diffuse shell for the heavier p block, with core potentials from Cu on. The d block's outer cores and the heavier p block's d shells are correlated, and other cores are frozen. On 14 small reactions of ours, the local approximation was 0.014 eV (0.6% of their mean size) from canonical CCSD(T) on average, and at most 0.04 eV (3%), and bound every complex a little too weakly.", "charges_and_bond_orders": "Charges, Wiberg's bond orders (both in intrinsic atomic orbitals) and frontier levels are ωB97M-V's in SMD. Atoms are numbered by their lines in that point's own structure, and angles are in degrees.", "free_energies": "A free energy adds to each method's energy the zero-point and thermal terms of a rigid rotor and harmonic oscillator, with Grimme's free-rotor entropy for soft modes, at 1 mol/L. Each state is the lowest arrangement that was found for it, with no symmetry number or entropy of conformers, so values are for one bond. Changes of conformer and of hydrogen bonds, the moves of protons away from an intermediate's centre or within the reactants' and products' complexes, and a metal's uptake of water are all taken to be fast.", "barriers_and_rates": "The barrier is the largest rise in free energy along the path, from the separate reactants, their complex, or any intermediate that is reached before that rise's top. B3LYP-D4, with estimated thermal terms, judges which minima off the path are so reached. But where such a minimum seemed deep enough to raise the barrier, and its way in lay within about 30 kJ/mol of that top, ωB97M-V at 25 °C settles it for all methods. Every method's barrier is along the path that is lowest by ωB97M-V, which needn't be its own lowest. Rates are Eyring's, with no tunnelling or recrossing. The continuum is that of pure water at 25 °C at every temperature, which is a rough stand-in for a hot or concentrated bath, and its own entropy is counted in the energy. Bringing molecules together costs a gas's entropy here, so a barrier from the separate reactants probably grows too fast with temperature, by roughly 15 kJ/mol in 100 K, and these rates give no reliable activation energy."}, "known_errors": "These calculations missed their check against measurements, in every method. On 31 measured rates of molecules in water, ωB97M-V's barriers are 13 kJ/mol (17%) off on average, which is over a hundredfold in rate. It orders 49 of 53 clearly different pairs of molecules' rates rightly, but its differences are about as far off as the measured ones are large. Against 19 etch rates of Si, Ge and their compounds, each taken as one site's barrier, it's 27 kJ/mol (30%) off, and orders only 16 of 21 clear pairs rightly, so it doesn't predict selectivities. Its 22 activation energies are 30 kJ/mol (51%) too low on average. No molecule tested an oxidation, fluoride's attack on Si, or any bond of Si or Ge but Si–O, and nothing tested HfO₂, ZrO₂, a low-k film or any III–V compound but AlN. For Si–N bonds, ωB97M-V's barriers are 38 kJ/mol (40%) too low on average against six etch rates of silicon nitride, and they wrongly make it faster than silica in dilute HF. In our own tests, three new searches in place of the one, with an earlier and less thorough way of following them up, moved 102 barriers by 4 kJ/mol (6%) on average, 13 of them by over 10, and by at most 26. Converging and vibrating the structures again in a triple-zeta basis on every atom moved 21 smaller cases' barriers by 1.2 kJ/mol (1.4%) on average, and by at most 4. The forces leave out the grid's response. Adding it, on a finer grid, moved 34 structures' free energies by 0.3 kJ/mol on average (0.4% of a typical barrier), and by at most 3.", "separate_reactants": {"about": "The zero of every level is the cluster alone at 1 mol/L, and the etchant together with its waters at 1 mol/L, each in the continuum. The etchant's waters are arranged as in a further search, for forms with fewer hydrogen bonds, whose softer vibrations lower the free energy. ", "cluster": {"centre": "Si2", "centre's_charge": 1.85, "centre's_neighbours": [{"atoms": "Si2–N5", "group": "NH(Si), which leaves", "length_ang": 1.715, "bond_order": 0.76, "charge": -1.21, "hydrogen_bonds_accepted": 0}, {"atoms": "Si2–N1", "group": "NH₂", "length_ang": 1.704, "bond_order": 0.82, "charge": -1.06, "hydrogen_bonds_accepted": 0, "angle_from_the_leaving_atom": 121}, {"atoms": "Si2–N3", "group": "NH₂", "length_ang": 1.691, "bond_order": 0.86, "charge": -1.05, "hydrogen_bonds_accepted": 0, "angle_from_the_leaving_atom": 106}, {"atoms": "Si2–F4", "group": "F", "length_ang": 1.635, "bond_order": 0.59, "charge": -0.6, "hydrogen_bonds_accepted": 0, "angle_from_the_leaving_atom": 104}], "highest_filled_eV": -9.524, "lowest_empty_eV": 0.815}, "etchant_with_its_waters": {"molecules": "HF₂⁻ + 4 H₂O", "highest_filled_eV": -11.241, "imaginary_modes_counted_as_real_per_cm": ["29i", "7i"]}}, "mechanism": "associative: the centre takes a new group, and the bond breaks afterwards", "lowest_path_found": [{"point": "the reactants' complex", "molecules": "Si₂H₉N₃F⁺ + 2 F⁻ + 4 H₂O", "free_energy_at_25_C_kJ_per_mol": {"ωB97M-V": 29.8, "PBE0-D3(BJ)": 20.7, "r²SCAN-D4": 18.2, "LC-ωPBE-D3(BJ)": 26.8, "ωB97M-V in C-PCM": 39.1}, "energy_without_thermal_terms_by_ωB97M-V_kJ_per_mol": -47.3, "centre": "Si2", "centre's_charge": 1.88, "centre's_neighbours": [{"atoms": "Si2–N5", "group": "NH(Si), which leaves", "length_ang": 1.679, "bond_order": 0.87, "charge": -1.21, "hydrogen_bonds_accepted": 0}, {"atoms": "Si2–N1", "group": "NH₃", "length_ang": 1.806, "bond_order": 0.59, "charge": -0.84, "hydrogen_bonds_accepted": 0, "angle_from_the_leaving_atom": 106}, {"atoms": "Si2–N3", "group": "NH₂", "length_ang": 1.677, "bond_order": 0.89, "charge": -1.06, "hydrogen_bonds_accepted": 0, "angle_from_the_leaving_atom": 113}, {"atoms": "Si2–F4", "group": "F", "length_ang": 1.616, "bond_order": 0.63, "charge": -0.58, "hydrogen_bonds_accepted": 0, "angle_from_the_leaving_atom": 115}]}, {"point": "saddle 1", "what": "Between the two ends of its descents, Si2–F7 forms and H21 moves from F7 to F8.", "unstable_mode_per_cm": "68i", "that_mode_mostly_changes": ["Si2–F7"], "free_energy_at_25_C_kJ_per_mol": {"ωB97M-V": 42.8, "PBE0-D3(BJ)": 43.6, "r²SCAN-D4": 35.9, "LC-ωPBE-D3(BJ)": 48.6, "ωB97M-V in C-PCM": 47.9}, "energy_without_thermal_terms_by_ωB97M-V_kJ_per_mol": -30.6, "centre": "Si2", "centre's_charge": 1.85, "centre's_neighbours": [{"atoms": "Si2–N5", "group": "NH(Si), which leaves", "length_ang": 1.715, "bond_order": 0.78, "charge": -1.19, "hydrogen_bonds_accepted": 0}, {"atoms": "Si2–N1", "group": "NH₂", "length_ang": 1.733, "bond_order": 0.75, "charge": -1.02, "hydrogen_bonds_accepted": 1, "angle_from_the_leaving_atom": 118}, {"atoms": "Si2–N3", "group": "NH₂", "length_ang": 1.728, "bond_order": 0.76, "charge": -1.02, "hydrogen_bonds_accepted": 1, "angle_from_the_leaving_atom": 116}, {"atoms": "Si2–F4", "group": "F", "length_ang": 1.643, "bond_order": 0.58, "charge": -0.61, "hydrogen_bonds_accepted": 0, "angle_from_the_leaving_atom": 101}, {"atoms": "Si2–F7", "group": "FH", "length_ang": 2.469, "bond_order": 0.11, "charge": -0.58, "hydrogen_bonds_accepted": 0, "angle_from_the_leaving_atom": 79}], "other_changing_bonds": [{"atoms": "F7–H21", "length_ang": 1.128, "bond_order": 0.42}, {"atoms": "F8–H21", "length_ang": 1.152, "bond_order": 0.4}]}, {"point": "intermediate 1", "what": "an adduct", "molecules": "Si₂H₈N₃F₂⁻ + HF + 4 H₂O", "free_energy_at_25_C_kJ_per_mol": {"ωB97M-V": 14.7, "PBE0-D3(BJ)": 8.0, "r²SCAN-D4": -3.0, "LC-ωPBE-D3(BJ)": 14.6, "ωB97M-V in C-PCM": 17.6}, "energy_without_thermal_terms_by_ωB97M-V_kJ_per_mol": -65.3, "centre": "Si2", "centre's_charge": 1.83, "centre's_neighbours": [{"atoms": "Si2–N5", "group": "NH(Si), which leaves", "length_ang": 1.738, "bond_order": 0.75, "charge": -1.19, "hydrogen_bonds_accepted": 0}, {"atoms": "Si2–N1", "group": "NH₂", "length_ang": 1.77, "bond_order": 0.7, "charge": -0.98, "hydrogen_bonds_accepted": 1, "angle_from_the_leaving_atom": 120}, {"atoms": "Si2–N3", "group": "NH₂", "length_ang": 1.76, "bond_order": 0.72, "charge": -1.0, "hydrogen_bonds_accepted": 1, "angle_from_the_leaving_atom": 121}, {"atoms": "Si2–F4", "group": "F", "length_ang": 1.77, "bond_order": 0.42, "charge": -0.63, "hydrogen_bonds_accepted": 1, "angle_from_the_leaving_atom": 90}, {"atoms": "Si2–F7", "group": "F", "length_ang": 1.748, "bond_order": 0.45, "charge": -0.64, "hydrogen_bonds_accepted": 1, "angle_from_the_leaving_atom": 92}]}, {"point": "saddle 2", "what": "Between the two ends of its descents, H29 moves from O12 to N1.", "unstable_mode_per_cm": "424i", "that_mode_mostly_changes": ["N1–H29", "O12–H29"], "free_energy_at_25_C_kJ_per_mol": {"ωB97M-V": 19.5, "PBE0-D3(BJ)": 9.6, "r²SCAN-D4": 0.0, "LC-ωPBE-D3(BJ)": 16.5, "ωB97M-V in C-PCM": 22.3}, "energy_without_thermal_terms_by_ωB97M-V_kJ_per_mol": -56.2, "centre": "Si2", "centre's_charge": 1.84, "centre's_neighbours": [{"atoms": "Si2–N5", "group": "NH(Si), which leaves", "length_ang": 1.734, "bond_order": 0.76, "charge": -1.19, "hydrogen_bonds_accepted": 0}, {"atoms": "Si2–N1", "group": "NH₂", "length_ang": 1.791, "bond_order": 0.65, "charge": -0.93, "hydrogen_bonds_accepted": 1, "angle_from_the_leaving_atom": 119}, {"atoms": "Si2–N3", "group": "NH₂", "length_ang": 1.754, "bond_order": 0.74, "charge": -1.0, "hydrogen_bonds_accepted": 1, "angle_from_the_leaving_atom": 123}, {"atoms": "Si2–F4", "group": "F", "length_ang": 1.765, "bond_order": 0.42, "charge": -0.62, "hydrogen_bonds_accepted": 1, "angle_from_the_leaving_atom": 90}, {"atoms": "Si2–F7", "group": "F", "length_ang": 1.742, "bond_order": 0.46, "charge": -0.64, "hydrogen_bonds_accepted": 1, "angle_from_the_leaving_atom": 92}], "other_changing_bonds": [{"atoms": "N1–H29", "length_ang": 1.42, "bond_order": 0.33}, {"atoms": "O12–H29", "length_ang": 1.124, "bond_order": 0.52}], "other_imaginary_modes_counted_as_real_per_cm": ["10i"]}, {"point": "intermediate 2", "what": "an adduct", "molecules": "Si₂H₉N₃F₂ + F⁻ + 4 H₂O", "free_energy_at_25_C_kJ_per_mol": {"ωB97M-V": -23.1, "PBE0-D3(BJ)": -22.1, "r²SCAN-D4": -34.6, "LC-ωPBE-D3(BJ)": -19.2, "ωB97M-V in C-PCM": -13.9}, "energy_without_thermal_terms_by_ωB97M-V_kJ_per_mol": -125.9, "centre": "Si2", "centre's_charge": 1.85, "centre's_neighbours": [{"atoms": "Si2–N5", "group": "NH(Si), which leaves", "length_ang": 1.72, "bond_order": 0.79, "charge": -1.18, "hydrogen_bonds_accepted": 0}, {"atoms": "Si2–N1", "group": "NH₂", "length_ang": 1.729, "bond_order": 0.79, "charge": -1.01, "hydrogen_bonds_accepted": 1, "angle_from_the_leaving_atom": 129}, {"atoms": "Si2–N3", "group": "NH₃", "length_ang": 1.871, "bond_order": 0.52, "charge": -0.78, "hydrogen_bonds_accepted": 0, "angle_from_the_leaving_atom": 114}, {"atoms": "Si2–F4", "group": "F", "length_ang": 1.739, "bond_order": 0.45, "charge": -0.62, "hydrogen_bonds_accepted": 1, "angle_from_the_leaving_atom": 91}, {"atoms": "Si2–F7", "group": "F", "length_ang": 1.727, "bond_order": 0.47, "charge": -0.63, "hydrogen_bonds_accepted": 1, "angle_from_the_leaving_atom": 93}]}, {"point": "saddle 3", "what": "Between the two ends of its descents, Si2–F8 forms.", "unstable_mode_per_cm": "107i", "that_mode_mostly_changes": ["Si2–F8"], "free_energy_at_25_C_kJ_per_mol": {"ωB97M-V": 20.2, "PBE0-D3(BJ)": 32.1, "r²SCAN-D4": 14.7, "LC-ωPBE-D3(BJ)": 29.1, "ωB97M-V in C-PCM": 28.9}, "energy_without_thermal_terms_by_ωB97M-V_kJ_per_mol": -69.4, "centre": "Si2", "centre's_charge": 1.83, "centre's_neighbours": [{"atoms": "Si2–N5", "group": "NH(Si), which leaves", "length_ang": 1.755, "bond_order": 0.69, "charge": -1.2, "hydrogen_bonds_accepted": 0}, {"atoms": "Si2–N1", "group": "NH₃", "length_ang": 1.975, "bond_order": 0.42, "charge": -0.75, "hydrogen_bonds_accepted": 0, "angle_from_the_leaving_atom": 96}, {"atoms": "Si2–N3", "group": "NH₂", "length_ang": 1.761, "bond_order": 0.72, "charge": -1.03, "hydrogen_bonds_accepted": 0, "angle_from_the_leaving_atom": 100}, {"atoms": "Si2–F4", "group": "F", "length_ang": 1.7, "bond_order": 0.52, "charge": -0.63, "hydrogen_bonds_accepted": 0, "angle_from_the_leaving_atom": 102}, {"atoms": "Si2–F7", "group": "F", "length_ang": 1.689, "bond_order": 0.53, "charge": -0.63, "hydrogen_bonds_accepted": 0, "angle_from_the_leaving_atom": 97}, {"atoms": "Si2–F8", "group": "F", "length_ang": 2.329, "bond_order": 0.18, "charge": -0.62, "hydrogen_bonds_accepted": 3, "angle_from_the_leaving_atom": 173}]}, {"point": "intermediate 3", "what": "an adduct", "molecules": "Si₂H₉N₃F₃⁻ + 4 H₂O", "free_energy_at_25_C_kJ_per_mol": {"ωB97M-V": -3.6, "PBE0-D3(BJ)": -0.5, "r²SCAN-D4": -16.7, "LC-ωPBE-D3(BJ)": 1.8, "ωB97M-V in C-PCM": -2.3}, "energy_without_thermal_terms_by_ωB97M-V_kJ_per_mol": -102.7, "centre": "Si2", "centre's_charge": 1.85, "centre's_neighbours": [{"atoms": "Si2–N5", "group": "NH(Si), which leaves", "length_ang": 1.845, "bond_order": 0.58, "charge": -1.17, "hydrogen_bonds_accepted": 1}, {"atoms": "Si2–N1", "group": "NH₂", "length_ang": 1.841, "bond_order": 0.59, "charge": -0.97, "hydrogen_bonds_accepted": 1, "angle_from_the_leaving_atom": 92}, {"atoms": "Si2–N3", "group": "NH₃", "length_ang": 1.985, "bond_order": 0.41, "charge": -0.75, "hydrogen_bonds_accepted": 0, "angle_from_the_leaving_atom": 91}, {"atoms": "Si2–F4", "group": "F", "length_ang": 1.733, "bond_order": 0.48, "charge": -0.66, "hydrogen_bonds_accepted": 0, "angle_from_the_leaving_atom": 175}, {"atoms": "Si2–F7", "group": "F", "length_ang": 1.725, "bond_order": 0.49, "charge": -0.65, "hydrogen_bonds_accepted": 0, "angle_from_the_leaving_atom": 94}, {"atoms": "Si2–F8", "group": "F", "length_ang": 1.737, "bond_order": 0.48, "charge": -0.66, "hydrogen_bonds_accepted": 0, "angle_from_the_leaving_atom": 91}]}, {"point": "saddle 4", "what": "Between the two ends of its descents, H25 moves from O12 to N5.", "unstable_mode_per_cm": "1016i", "that_mode_mostly_changes": ["O12–H25", "N5–H25"], "free_energy_at_25_C_kJ_per_mol": {"ωB97M-V": 10.7, "PBE0-D3(BJ)": 8.9, "r²SCAN-D4": -10.1, "LC-ωPBE-D3(BJ)": 13.7, "ωB97M-V in C-PCM": 12.1}, "energy_without_thermal_terms_by_ωB97M-V_kJ_per_mol": -80.0, "centre": "Si2", "centre's_charge": 1.85, "centre's_neighbours": [{"atoms": "Si2–N5", "group": "NH₂(Si), which leaves", "length_ang": 1.915, "bond_order": 0.52, "charge": -1.03, "hydrogen_bonds_accepted": 0}, {"atoms": "Si2–N1", "group": "NH₃", "length_ang": 1.977, "bond_order": 0.42, "charge": -0.77, "hydrogen_bonds_accepted": 0, "angle_from_the_leaving_atom": 87}, {"atoms": "Si2–N3", "group": "NH₂", "length_ang": 1.816, "bond_order": 0.65, "charge": -1.0, "hydrogen_bonds_accepted": 1, "angle_from_the_leaving_atom": 176}, {"atoms": "Si2–F4", "group": "F", "length_ang": 1.728, "bond_order": 0.47, "charge": -0.62, "hydrogen_bonds_accepted": 1, "angle_from_the_leaving_atom": 87}, {"atoms": "Si2–F7", "group": "F", "length_ang": 1.722, "bond_order": 0.47, "charge": -0.64, "hydrogen_bonds_accepted": 0, "angle_from_the_leaving_atom": 90}, {"atoms": "Si2–F8", "group": "F", "length_ang": 1.713, "bond_order": 0.5, "charge": -0.65, "hydrogen_bonds_accepted": 0, "angle_from_the_leaving_atom": 89}], "other_changing_bonds": [{"atoms": "N5–H25", "length_ang": 1.26, "bond_order": 0.47}, {"atoms": "O12–H25", "length_ang": 1.263, "bond_order": 0.39}]}, {"point": "intermediate 4", "what": "an adduct", "molecules": "Si₂H₁₀N₃F₃ + OH⁻ + 3 H₂O", "free_energy_at_25_C_kJ_per_mol": {"ωB97M-V": 5.9, "PBE0-D3(BJ)": 5.7, "r²SCAN-D4": -10.3, "LC-ωPBE-D3(BJ)": 6.8, "ωB97M-V in C-PCM": 10.0}, "energy_without_thermal_terms_by_ωB97M-V_kJ_per_mol": -90.1, "centre": "Si2", "centre's_charge": 1.88, "centre's_neighbours": [{"atoms": "Si2–N5", "group": "NH₂(Si), which leaves", "length_ang": 1.968, "bond_order": 0.43, "charge": -0.95, "hydrogen_bonds_accepted": 0}, {"atoms": "Si2–N1", "group": "NH₃", "length_ang": 1.955, "bond_order": 0.45, "charge": -0.78, "hydrogen_bonds_accepted": 0, "angle_from_the_leaving_atom": 88}, {"atoms": "Si2–N3", "group": "NH₂", "length_ang": 1.816, "bond_order": 0.64, "charge": -0.99, "hydrogen_bonds_accepted": 1, "angle_from_the_leaving_atom": 90}, {"atoms": "Si2–F4", "group": "F", "length_ang": 1.726, "bond_order": 0.48, "charge": -0.64, "hydrogen_bonds_accepted": 0, "angle_from_the_leaving_atom": 86}, {"atoms": "Si2–F7", "group": "F", "length_ang": 1.697, "bond_order": 0.51, "charge": -0.65, "hydrogen_bonds_accepted": 0, "angle_from_the_leaving_atom": 90}, {"atoms": "Si2–F8", "group": "F", "length_ang": 1.704, "bond_order": 0.51, "charge": -0.65, "hydrogen_bonds_accepted": 0, "angle_from_the_leaving_atom": 175}]}, {"point": "saddle 5", "what": "Between the two ends of its descents, H27 moves from N1 to O10.", "unstable_mode_per_cm": "908i", "that_mode_mostly_changes": ["N1–H27", "O10–H27"], "free_energy_at_25_C_kJ_per_mol": {"ωB97M-V": 23.7, "PBE0-D3(BJ)": 25.8, "r²SCAN-D4": 6.6, "LC-ωPBE-D3(BJ)": 28.8, "ωB97M-V in C-PCM": 28.6}, "energy_without_thermal_terms_by_ωB97M-V_kJ_per_mol": -65.2, "centre": "Si2", "centre's_charge": 1.85, "centre's_neighbours": [{"atoms": "Si2–N5", "group": "NH₂(Si), which leaves", "length_ang": 2.052, "bond_order": 0.38, "charge": -0.92, "hydrogen_bonds_accepted": 0}, {"atoms": "Si2–N1", "group": "NH₂", "length_ang": 1.845, "bond_order": 0.58, "charge": -0.89, "hydrogen_bonds_accepted": 1, "angle_from_the_leaving_atom": 172}, {"atoms": "Si2–N3", "group": "NH₂", "length_ang": 1.806, "bond_order": 0.65, "charge": -1.01, "hydrogen_bonds_accepted": 1, "angle_from_the_leaving_atom": 92}, {"atoms": "Si2–F4", "group": "F", "length_ang": 1.725, "bond_order": 0.47, "charge": -0.65, "hydrogen_bonds_accepted": 0, "angle_from_the_leaving_atom": 86}, {"atoms": "Si2–F7", "group": "F", "length_ang": 1.755, "bond_order": 0.46, "charge": -0.62, "hydrogen_bonds_accepted": 1, "angle_from_the_leaving_atom": 83}, {"atoms": "Si2–F8", "group": "F", "length_ang": 1.707, "bond_order": 0.49, "charge": -0.65, "hydrogen_bonds_accepted": 0, "angle_from_the_leaving_atom": 85}], "other_changing_bonds": [{"atoms": "N1–H27", "length_ang": 1.334, "bond_order": 0.4}, {"atoms": "O10–H27", "length_ang": 1.188, "bond_order": 0.46}]}, {"point": "intermediate 5", "what": "an adduct", "molecules": "Si₂H₉N₃F₃⁻ + 4 H₂O", "free_energy_at_25_C_kJ_per_mol": {"ωB97M-V": 17.1, "PBE0-D3(BJ)": 24.8, "r²SCAN-D4": 6.7, "LC-ωPBE-D3(BJ)": 25.5, "ωB97M-V in C-PCM": 20.1}, "energy_without_thermal_terms_by_ωB97M-V_kJ_per_mol": -74.4, "centre": "Si2", "centre's_charge": 1.84, "centre's_neighbours": [{"atoms": "Si2–N5", "group": "NH₂(Si), which leaves", "length_ang": 2.047, "bond_order": 0.39, "charge": -0.92, "hydrogen_bonds_accepted": 0}, {"atoms": "Si2–N1", "group": "NH₂", "length_ang": 1.823, "bond_order": 0.64, "charge": -0.97, "hydrogen_bonds_accepted": 1, "angle_from_the_leaving_atom": 173}, {"atoms": "Si2–N3", "group": "NH₂", "length_ang": 1.82, "bond_order": 0.62, "charge": -1.0, "hydrogen_bonds_accepted": 1, "angle_from_the_leaving_atom": 90}, {"atoms": "Si2–F4", "group": "F", "length_ang": 1.727, "bond_order": 0.47, "charge": -0.64, "hydrogen_bonds_accepted": 0, "angle_from_the_leaving_atom": 85}, {"atoms": "Si2–F7", "group": "F", "length_ang": 1.747, "bond_order": 0.47, "charge": -0.62, "hydrogen_bonds_accepted": 1, "angle_from_the_leaving_atom": 83}, {"atoms": "Si2–F8", "group": "F", "length_ang": 1.733, "bond_order": 0.46, "charge": -0.63, "hydrogen_bonds_accepted": 1, "angle_from_the_leaving_atom": 84}]}, {"point": "saddle 6", "what": "Between the two ends of its descents, Si2–N5 breaks.", "unstable_mode_per_cm": "80i", "that_mode_mostly_changes": ["Si2–N5"], "free_energy_at_25_C_kJ_per_mol": {"ωB97M-V": 19.8, "PBE0-D3(BJ)": 28.0, "r²SCAN-D4": 12.1, "LC-ωPBE-D3(BJ)": 31.8, "ωB97M-V in C-PCM": 21.4}, "energy_without_thermal_terms_by_ωB97M-V_kJ_per_mol": -66.7, "centre": "Si2", "centre's_charge": 1.88, "centre's_neighbours": [{"atoms": "Si2–N5", "group": "NH₂(Si), which leaves", "length_ang": 2.642, "bond_order": 0.13, "charge": -0.99, "hydrogen_bonds_accepted": 0}, {"atoms": "Si2–N1", "group": "NH₂", "length_ang": 1.777, "bond_order": 0.68, "charge": -0.99, "hydrogen_bonds_accepted": 1, "angle_from_the_leaving_atom": 173}, {"atoms": "Si2–N3", "group": "NH₂", "length_ang": 1.781, "bond_order": 0.69, "charge": -1.0, "hydrogen_bonds_accepted": 1, "angle_from_the_leaving_atom": 83}, {"atoms": "Si2–F4", "group": "F", "length_ang": 1.743, "bond_order": 0.46, "charge": -0.62, "hydrogen_bonds_accepted": 1, "angle_from_the_leaving_atom": 79}, {"atoms": "Si2–F7", "group": "F", "length_ang": 1.688, "bond_order": 0.54, "charge": -0.63, "hydrogen_bonds_accepted": 0, "angle_from_the_leaving_atom": 76}, {"atoms": "Si2–F8", "group": "F", "length_ang": 1.703, "bond_order": 0.51, "charge": -0.64, "hydrogen_bonds_accepted": 0, "angle_from_the_leaving_atom": 83}]}, {"point": "the products' complex", "molecules": "SiH₆N₂OF₂ + SiH₅N + F⁻ + 3 H₂O", "free_energy_at_25_C_kJ_per_mol": {"ωB97M-V": -48.1, "PBE0-D3(BJ)": -46.6, "r²SCAN-D4": -61.3, "LC-ωPBE-D3(BJ)": -41.7, "ωB97M-V in C-PCM": -47.9}, "energy_without_thermal_terms_by_ωB97M-V_kJ_per_mol": -146.6, "centre": "Si2", "centre's_charge": 1.9, "centre's_neighbours": [{"atoms": "Si2–N5", "group": "NH₂(Si), which leaves", "length_ang": 4.114, "bond_order": 0, "charge": -1.04, "hydrogen_bonds_accepted": 1}, {"atoms": "Si2–N1", "group": "NH₃", "length_ang": 1.972, "bond_order": 0.43, "charge": -0.78, "hydrogen_bonds_accepted": 0}, {"atoms": "Si2–N3", "group": "NH₂", "length_ang": 1.731, "bond_order": 0.77, "charge": -1.03, "hydrogen_bonds_accepted": 1}, {"atoms": "Si2–F4", "group": "F", "length_ang": 1.7, "bond_order": 0.51, "charge": -0.65, "hydrogen_bonds_accepted": 0}, {"atoms": "Si2–F8", "group": "F", "length_ang": 1.656, "bond_order": 0.57, "charge": -0.61, "hydrogen_bonds_accepted": 0}, {"atoms": "Si2–O12", "group": "OH", "length_ang": 1.649, "bond_order": 0.75, "charge": -0.95, "hydrogen_bonds_accepted": 0}]}], "another_path": {"mechanism": "associative: the centre takes a new group, and the bond breaks afterwards", "points": ["the reactants' complex", "saddle 1", "intermediate 1", {"point": "saddle 7", "what": "Between the two ends of its descents, H28 moves from O12 to N5.", "unstable_mode_per_cm": "776i", "that_mode_mostly_changes": ["N5–H28", "O12–H28"], "free_energy_at_25_C_kJ_per_mol": {"ωB97M-V": 33.8, "PBE0-D3(BJ)": 26.0, "r²SCAN-D4": 12.6, "LC-ωPBE-D3(BJ)": 33.0, "ωB97M-V in C-PCM": 35.6}, "energy_without_thermal_terms_by_ωB97M-V_kJ_per_mol": -48.9, "centre": "Si2", "centre's_charge": 1.83, "centre's_neighbours": [{"atoms": "Si2–N5", "group": "NH(Si), which leaves", "length_ang": 1.809, "bond_order": 0.61, "charge": -1.09, "hydrogen_bonds_accepted": 1}, {"atoms": "Si2–N1", "group": "NH₂", "length_ang": 1.76, "bond_order": 0.72, "charge": -1.0, "hydrogen_bonds_accepted": 1, "angle_from_the_leaving_atom": 117}, {"atoms": "Si2–N3", "group": "NH₂", "length_ang": 1.719, "bond_order": 0.81, "charge": -1.05, "hydrogen_bonds_accepted": 0, "angle_from_the_leaving_atom": 118}, {"atoms": "Si2–F4", "group": "F", "length_ang": 1.751, "bond_order": 0.44, "charge": -0.64, "hydrogen_bonds_accepted": 1, "angle_from_the_leaving_atom": 89}, {"atoms": "Si2–F7", "group": "F", "length_ang": 1.739, "bond_order": 0.45, "charge": -0.66, "hydrogen_bonds_accepted": 0, "angle_from_the_leaving_atom": 89}], "other_changing_bonds": [{"atoms": "N5–H28", "length_ang": 1.372, "bond_order": 0.36}, {"atoms": "O12–H28", "length_ang": 1.162, "bond_order": 0.48}]}, {"point": "intermediate 6", "what": "an adduct", "molecules": "Si₂H₉N₃F₂ + F⁻ + 4 H₂O", "free_energy_at_25_C_kJ_per_mol": {"ωB97M-V": 4.9, "PBE0-D3(BJ)": 6.9, "r²SCAN-D4": -2.3, "LC-ωPBE-D3(BJ)": 7.2, "ωB97M-V in C-PCM": 10.4}, "energy_without_thermal_terms_by_ωB97M-V_kJ_per_mol": -86.4, "centre": "Si2", "centre's_charge": 1.84, "centre's_neighbours": [{"atoms": "Si2–N5", "group": "NH₂(Si), which leaves", "length_ang": 1.87, "bond_order": 0.51, "charge": -0.96, "hydrogen_bonds_accepted": 0}, {"atoms": "Si2–N1", "group": "NH₂", "length_ang": 1.733, "bond_order": 0.78, "charge": -1.01, "hydrogen_bonds_accepted": 1, "angle_from_the_leaving_atom": 114}, {"atoms": "Si2–N3", "group": "NH₂", "length_ang": 1.712, "bond_order": 0.82, "charge": -1.03, "hydrogen_bonds_accepted": 0, "angle_from_the_leaving_atom": 114}, {"atoms": "Si2–F4", "group": "F", "length_ang": 1.739, "bond_order": 0.45, "charge": -0.64, "hydrogen_bonds_accepted": 1, "angle_from_the_leaving_atom": 88}, {"atoms": "Si2–F7", "group": "F", "length_ang": 1.718, "bond_order": 0.48, "charge": -0.67, "hydrogen_bonds_accepted": 0, "angle_from_the_leaving_atom": 88}]}, {"point": "saddle 8", "what": "Between the two ends of its descents, Si2–N5 breaks.", "unstable_mode_per_cm": "120i", "that_mode_mostly_changes": ["Si2–N5"], "free_energy_at_25_C_kJ_per_mol": {"ωB97M-V": 9.2, "PBE0-D3(BJ)": 15.2, "r²SCAN-D4": 2.7, "LC-ωPBE-D3(BJ)": 17.9, "ωB97M-V in C-PCM": 15.6}, "energy_without_thermal_terms_by_ωB97M-V_kJ_per_mol": -68.1, "centre": "Si2", "centre's_charge": 1.94, "centre's_neighbours": [{"atoms": "Si2–N5", "group": "NH₂(Si), which leaves", "length_ang": 2.882, "bond_order": 0.08, "charge": -1.02, "hydrogen_bonds_accepted": 0}, {"atoms": "Si2–N1", "group": "NH₂", "length_ang": 1.676, "bond_order": 0.87, "charge": -1.06, "hydrogen_bonds_accepted": 0, "angle_from_the_leaving_atom": 79}, {"atoms": "Si2–N3", "group": "NH₂", "length_ang": 1.707, "bond_order": 0.8, "charge": -1.03, "hydrogen_bonds_accepted": 1, "angle_from_the_leaving_atom": 76}, {"atoms": "Si2–F4", "group": "F", "length_ang": 1.63, "bond_order": 0.6, "charge": -0.6, "hydrogen_bonds_accepted": 0, "angle_from_the_leaving_atom": 176}, {"atoms": "Si2–F7", "group": "F", "length_ang": 1.621, "bond_order": 0.61, "charge": -0.58, "hydrogen_bonds_accepted": 0, "angle_from_the_leaving_atom": 77}]}, "the products' complex"]}, "a_third_path": {"mechanism": "associative: the centre takes a new group, and the bond breaks afterwards", "points": ["the reactants' complex", {"point": "saddle 9", "what": "Between the two ends of its descents, Si2–F7 forms.", "unstable_mode_per_cm": "79i", "that_mode_mostly_changes": ["Si2–F7"], "free_energy_at_25_C_kJ_per_mol": {"ωB97M-V": 52.1, "PBE0-D3(BJ)": 46.5, "r²SCAN-D4": 38.2, "LC-ωPBE-D3(BJ)": 52.9, "ωB97M-V in C-PCM": 58.2}, "energy_without_thermal_terms_by_ωB97M-V_kJ_per_mol": -37.0, "centre": "Si2", "centre's_charge": 1.89, "centre's_neighbours": [{"atoms": "Si2–N5", "group": "NH(Si), which leaves", "length_ang": 1.689, "bond_order": 0.83, "charge": -1.2, "hydrogen_bonds_accepted": 0}, {"atoms": "Si2–N1", "group": "NH₂", "length_ang": 1.698, "bond_order": 0.84, "charge": -1.02, "hydrogen_bonds_accepted": 1, "angle_from_the_leaving_atom": 122}, {"atoms": "Si2–N3", "group": "NH₃", "length_ang": 1.805, "bond_order": 0.58, "charge": -0.83, "hydrogen_bonds_accepted": 0, "angle_from_the_leaving_atom": 111}, {"atoms": "Si2–F4", "group": "F", "length_ang": 1.619, "bond_order": 0.62, "charge": -0.58, "hydrogen_bonds_accepted": 0, "angle_from_the_leaving_atom": 105}, {"atoms": "Si2–F7", "group": "F", "length_ang": 2.75, "bond_order": 0.07, "charge": -0.72, "hydrogen_bonds_accepted": 3, "angle_from_the_leaving_atom": 85}]}, "intermediate 2", "saddle 2", "intermediate 1", "saddle 7", "intermediate 6", "saddle 8", "the products' complex"]}, "ways_into_side_wells": [{"from": "intermediate 6", "to": "intermediate 2", "point": "saddle 10", "what": "Between the two ends of its descents, H28 moves from N5 to O12 and H29 moves from O12 to N1.", "unstable_mode_per_cm": "857i", "that_mode_mostly_changes": ["N5–H28", "O12–H28"], "free_energy_at_25_C_kJ_per_mol": {"ωB97M-V": 41.0, "PBE0-D3(BJ)": 34.7, "r²SCAN-D4": 20.9, "LC-ωPBE-D3(BJ)": 41.3, "ωB97M-V in C-PCM": 40.7}, "energy_without_thermal_terms_by_ωB97M-V_kJ_per_mol": -43.1, "centre": "Si2", "centre's_charge": 1.82, "centre's_neighbours": [{"atoms": "Si2–N5", "group": "NH(Si), which leaves", "length_ang": 1.82, "bond_order": 0.59, "charge": -1.09, "hydrogen_bonds_accepted": 1}, {"atoms": "Si2–N1", "group": "NH₂", "length_ang": 1.76, "bond_order": 0.72, "charge": -1.01, "hydrogen_bonds_accepted": 1, "angle_from_the_leaving_atom": 111}, {"atoms": "Si2–N3", "group": "NH₂", "length_ang": 1.713, "bond_order": 0.84, "charge": -1.04, "hydrogen_bonds_accepted": 0, "angle_from_the_leaving_atom": 121}, {"atoms": "Si2–F4", "group": "F", "length_ang": 1.75, "bond_order": 0.45, "charge": -0.64, "hydrogen_bonds_accepted": 1, "angle_from_the_leaving_atom": 89}, {"atoms": "Si2–F7", "group": "F", "length_ang": 1.735, "bond_order": 0.45, "charge": -0.66, "hydrogen_bonds_accepted": 0, "angle_from_the_leaving_atom": 88}], "other_changing_bonds": [{"atoms": "N1–H29", "length_ang": 1.824, "bond_order": 0.12}, {"atoms": "N5–H28", "length_ang": 1.375, "bond_order": 0.36}, {"atoms": "O12–H28", "length_ang": 1.164, "bond_order": 0.48}]}], "net_reaction": {"about": "That bond's reaction with the neutral reagent, between separate molecules in the continuum with no explicit water, each at 1 mol/L but for water, which is pure. Against eight measured equilibria, ωB97M-V's net reactions are 28 kJ/mol (109%) too favourable for the four in which HF replaces a borate's OH, and 6 (47%) off on average for the rest. Against the NBS tables (Wagman et al., J. Phys. Chem. Ref. Data 11, Suppl. 2, 1982), ωB97M-V in SMD hydrates a lone HF 14 kJ/mol (43%) too weakly, and a water 4 kJ/mol (16%) too strongly, which by itself makes the side with HF too high.", "smiles": "F + N[Si](N)(F)N[SiH3] >> N[SiH3] + N[Si](N)(F)F", "free_energy_at_25_C_kJ_per_mol": {"ωB97M-V": -77.1, "PBE0-D3(BJ)": -72.6, "r²SCAN-D4": -81.5, "LC-ωPBE-D3(BJ)": -72.2, "CCSD(T)": -76.4, "ωB97M-V in C-PCM": -78.3}, "energy_without_thermal_terms_by_ωB97M-V_kJ_per_mol": -70.9}, "starts_in_the_search": 9463, "doubts": ["Some of these results are doubtful; see the notes after them."], "series": ["Si–NHSiH₃, with NH₂ or F on the centre, in which what changes is the number of F groups on the centre", "Si(NH₂)₂F–NHSiH₃ with each etchant"], "structures_ang": {"the separate cluster": ["N 1.978 -0.869 -0.623", "Si 0.960 0.347 0.002", "N 0.680 -0.005 1.632", "F 1.819 1.703 -0.305", "N -0.572 0.676 -0.695", "Si -2.114 -0.007 -0.296", "H 1.685 -1.843 -0.571", "H 2.507 -0.700 -1.476", "H 1.382 -0.459 2.212", "H -0.009 0.494 2.191", "H -0.570 1.290 -1.511", "H -3.070 0.368 -1.366", "H -2.635 0.493 1.004", "H -2.042 -1.488 -0.196"], "the reactants' complex": ["N -0.703 -1.556 -1.247", "Si -1.567 -0.796 0.144", "N -2.935 0.072 -0.288", "F -2.075 -2.098 0.955", "N -0.419 0.132 0.946", "Si -0.625 1.595 1.862", "F 2.295 -0.530 0.690", "F 0.005 0.467 -2.706", "O 1.650 -2.808 -0.310", "O 2.870 -0.273 3.222", "O -1.682 2.323 -1.988", "O 2.233 1.134 -1.404", "H -0.390 -0.775 -1.919", "H -1.297 -2.206 -1.777", "H -3.835 -0.378 -0.441", "H -2.821 0.928 -0.838", "H 0.574 -0.157 0.847", "H -0.636 2.806 1.000", "H 0.509 1.708 2.811", "H -1.904 1.552 2.610", "H 0.157 -2.088 -0.961", "H 1.987 -1.951 0.083", "H 2.279 -3.035 -1.011", "H 2.256 0.400 3.550", "H 2.649 -0.361 2.255", "H -1.013 1.640 -2.269", "H -1.235 2.841 -1.303", "H 2.269 0.524 -0.630", "H 1.406 0.887 -1.886"], "saddle 1": ["N -1.237 2.229 -0.144", "Si 0.209 1.546 0.526", "N 1.194 0.653 -0.577", "F 1.130 2.896 0.700", "N 0.164 0.953 2.134", "Si -0.584 -0.399 2.910", "F -1.243 -0.435 0.275", "F -0.596 -2.130 -1.105", "O -0.517 -0.755 -3.529", "O 1.281 -3.420 0.359", "O -1.072 1.930 -2.929", "O 2.950 -1.152 0.762", "H -1.404 3.205 0.108", "H -2.090 1.696 0.023", "H 1.747 1.237 -1.205", "H 0.743 -0.072 -1.133", "H 0.750 1.503 2.765", "H -2.067 -0.369 2.882", "H -0.126 -1.725 2.428", "H -0.175 -0.294 4.339", "H -0.936 -1.286 -0.398", "H -0.557 -1.261 -2.693", "H -0.725 0.173 -3.277", "H 0.848 -3.553 1.216", "H 0.590 -2.993 -0.198", "H -1.145 2.077 -1.943", "H -1.935 2.189 -3.284", "H 2.378 -0.466 0.332", "H 2.428 -1.976 0.657"], "intermediate 1": ["N -1.170 -0.758 -0.051", "Si -0.254 0.370 0.960", "N 1.183 1.123 0.277", "F 0.750 -0.982 1.506", "N -0.735 0.663 2.604", "Si -0.253 -0.200 4.012", "F -1.237 1.687 0.367", "F -1.698 0.274 -3.830", "O -1.521 2.506 -2.260", "O 1.989 0.325 -2.227", "O 1.825 -2.692 -0.345", "O -0.260 -1.050 -2.530", "H -2.130 -0.463 -0.234", "H -1.196 -1.714 0.307", "H 2.046 0.915 0.779", "H 1.117 2.132 0.152", "H -1.378 1.439 2.751", "H -0.643 -1.636 3.999", "H 1.210 -0.151 4.276", "H -0.934 0.433 5.176", "H 2.761 -0.244 -2.089", "H -1.607 1.705 -2.821", "H -1.415 2.170 -1.348", "H 1.705 0.611 -1.300", "H 0.629 -0.587 -2.520", "H 1.453 -2.075 0.319", "H 1.359 -2.464 -1.164", "H -0.994 -0.389 -3.212", "H -0.601 -0.949 -1.555"], "saddle 2": ["N -0.915 -0.641 -0.289", "Si -0.057 0.473 0.820", "N 1.350 1.322 0.208", "F 0.993 -0.861 1.300", "N -0.615 0.615 2.456", "Si -0.145 -0.337 3.813", "F -1.086 1.770 0.279", "F -1.640 0.567 -3.932", "O -2.475 2.267 -2.084", "O 2.144 0.708 -2.363", "O 0.895 -3.558 0.921", "O -0.065 -0.730 -2.685", "H -1.894 -0.380 -0.421", "H -0.901 -1.613 0.024", "H 2.223 1.111 0.691", "H 1.249 2.334 0.138", "H -1.304 1.342 2.634", "H -0.453 -1.784 3.662", "H 1.302 -0.232 4.144", "H -0.909 0.163 4.988", "H 2.957 0.186 -2.287", "H -2.157 1.628 -2.772", "H -1.957 2.060 -1.283", "H 1.879 0.927 -1.416", "H 0.805 -0.235 -2.677", "H 0.943 -2.588 1.049", "H 1.017 -3.681 -0.032", "H -0.765 -0.147 -3.270", "H -0.420 -0.689 -1.619"], "intermediate 2": ["N 0.083 -1.666 0.920", "Si 0.221 0.044 1.134", "N -0.073 1.125 -0.365", "F 1.881 -0.009 0.621", "N 0.653 0.928 2.545", "Si 2.232 1.425 3.043", "F -1.471 0.163 1.462", "F -0.028 -0.066 -2.823", "O -1.076 -2.190 -1.648", "O -2.501 0.976 -2.882", "O -3.191 -0.681 -0.642", "O 2.448 -0.703 -2.079", "H -0.667 -2.144 1.416", "H 0.938 -2.218 0.946", "H 0.653 1.846 -0.437", "H -0.974 1.610 -0.326", "H -0.114 1.196 3.160", "H 2.074 2.151 4.330", "H 2.885 2.345 2.076", "H 3.161 0.287 3.270", "H -0.052 0.614 -1.284", "H -0.691 -1.452 -2.185", "H -0.619 -2.084 -0.776", "H -2.854 0.505 -2.098", "H -1.581 0.625 -2.952", "H -2.527 -1.306 -1.024", "H -2.737 -0.328 0.145", "H 1.547 -0.482 -2.422", "H 2.381 -0.509 -1.127"], "saddle 3": ["N 0.427 -1.175 0.711", "Si 0.273 -0.275 -1.040", "N -1.479 -0.270 -0.868", "F 0.218 0.920 -2.247", "N 0.478 -1.732 -1.997", "Si -0.805 -2.711 -2.568", "F 1.916 0.057 -0.825", "F 0.222 1.563 0.389", "O -0.731 3.454 -1.167", "O -1.432 1.327 2.400", "O 2.443 1.576 1.756", "O 0.862 0.505 3.844", "H -0.311 -1.870 0.857", "H 0.392 -0.525 1.501", "H -0.632 3.004 -2.020", "H -1.894 -0.416 0.049", "H 3.020 0.935 1.315", "H -1.619 -3.345 -1.494", "H -0.196 -3.825 -3.354", "H -1.763 -2.025 -3.479", "H -1.964 0.504 -1.316", "H 1.634 1.606 1.177", "H -0.375 2.776 -0.537", "H -0.869 1.422 1.586", "H 1.420 -2.001 -2.272", "H -0.003 0.747 3.447", "H 1.317 -1.675 0.777", "H -2.056 0.616 2.190", "H 1.510 0.836 3.184"], "intermediate 3": ["N 0.242 -1.748 0.512", "Si 1.720 -0.824 -0.081", "N 1.149 0.804 0.901", "F 2.534 -1.232 1.393", "N 0.843 -0.238 -1.595", "Si 0.687 -1.224 -3.000", "F 2.397 -2.204 -0.861", "F 3.123 0.102 -0.516", "O -1.775 -0.462 1.577", "O -1.223 3.068 0.098", "O -1.464 1.985 2.701", "O -1.787 0.575 -1.029", "H 0.522 -2.500 1.144", "H -0.235 -2.210 -0.264", "H 1.962 1.383 1.127", "H 0.698 0.568 1.788", "H 1.153 0.703 -1.854", "H -0.149 -0.511 -4.008", "H -0.008 -2.491 -2.655", "H 1.952 -1.585 -3.703", "H 0.492 1.400 0.391", "H -2.279 2.214 3.171", "H -0.945 -0.999 1.201", "H -0.864 0.247 -1.235", "H -2.389 -1.120 1.934", "H -1.609 1.062 2.365", "H -1.321 2.802 1.038", "H -1.454 2.245 -0.393", "H -1.974 0.190 -0.146"], "saddle 4": ["N -0.829 -0.546 0.431", "Si 1.081 -0.932 0.101", "N 1.320 -1.308 1.862", "F 1.428 0.735 0.397", "N 0.745 -0.446 -1.721", "Si 0.273 -1.692 -2.871", "F 0.605 -2.548 -0.258", "F 2.711 -1.242 -0.327", "O -0.329 0.127 3.521", "O -1.965 2.914 0.170", "O 0.090 2.520 1.983", "O -0.956 1.415 -1.752", "H -0.993 -0.233 1.392", "H -1.401 -1.383 0.292", "H 0.294 -0.434 2.954", "H 1.283 -2.311 2.048", "H 1.594 0.017 -2.060", "H 1.251 -2.799 -2.984", "H 0.166 -1.051 -4.209", "H -1.063 -2.214 -2.507", "H 2.242 -1.002 2.179", "H 0.649 1.930 1.437", "H -0.257 1.021 3.127", "H -2.784 2.482 0.455", "H -0.103 0.484 -1.775", "H -0.687 2.696 1.400", "H -1.192 0.181 -0.203", "H -1.616 2.340 -0.583", "H -1.557 1.279 -2.498"], "intermediate 4": ["N 0.887 -0.967 1.573", "Si -0.880 -1.297 0.804", "N -1.374 0.430 1.065", "F -0.321 -2.898 0.478", "N -0.118 -0.810 -0.944", "Si 0.598 -2.093 -1.962", "F -2.356 -1.669 0.055", "F -1.425 -1.827 2.329", "O 1.749 1.058 -0.201", "O -2.334 1.797 -1.040", "O 1.225 2.574 1.863", "O 0.264 2.621 -1.816", "H 0.808 -0.646 2.541", "H 1.467 -1.810 1.586", "H -2.001 1.239 -0.246", "H -2.116 0.489 1.764", "H 0.619 -0.064 -0.779", "H 1.789 -2.635 -1.280", "H -0.404 -3.130 -2.274", "H 1.025 -1.446 -3.228", "H -0.633 1.050 1.398", "H 1.410 2.033 2.643", "H 1.401 -0.230 1.038", "H -0.861 -0.331 -1.463", "H 2.664 1.012 -0.513", "H 1.483 1.991 1.075", "H -0.651 2.338 -1.599", "H -2.759 1.163 -1.637", "H 0.844 2.056 -1.229"], "saddle 5": ["N -1.225 0.974 -0.500", "Si -0.401 -0.506 0.230", "N -0.540 0.039 1.946", "F -1.876 -1.397 0.316", "N 0.528 -2.248 0.790", "Si -0.512 -3.587 1.368", "F -0.179 -1.156 -1.385", "F 1.175 0.140 0.120", "O 2.161 2.533 -2.286", "O 0.132 3.097 -0.564", "O 1.679 -0.149 -3.064", "O -0.392 2.813 2.171", "H -1.572 0.780 -1.442", "H -2.049 1.228 0.049", "H -1.323 -0.377 2.451", "H 0.294 -0.132 2.508", "H 1.079 -2.555 -0.019", "H -1.295 -4.107 0.231", "H 0.380 -4.661 1.873", "H -1.353 -3.103 2.478", "H 1.224 -2.003 1.502", "H 1.004 -0.513 -2.448", "H 1.420 2.753 -1.660", "H -0.443 3.769 -0.959", "H 1.984 1.610 -2.565", "H 1.271 -0.207 -3.941", "H -0.499 2.091 -0.562", "H -0.171 3.058 1.243", "H -0.499 1.816 2.116"], "intermediate 5": ["N -1.360 1.386 -0.325", "Si -0.485 -0.065 0.349", "N -0.652 -1.147 -1.105", "F -1.881 -0.762 1.090", "N 0.550 -1.541 1.317", "Si -0.401 -2.836 2.102", "F -0.186 0.825 1.821", "F 1.085 0.421 -0.199", "O 1.656 1.593 -2.613", "O 0.120 3.416 -1.179", "O 0.977 -3.302 -1.180", "O 0.972 3.331 1.510", "H -2.013 1.123 -1.065", "H -1.928 1.842 0.392", "H -1.615 -1.454 -1.248", "H -0.378 -0.664 -1.963", "H 1.186 -1.960 0.627", "H -1.310 -3.453 1.120", "H 0.558 -3.867 2.576", "H -1.107 -2.277 3.270", "H 1.153 -1.075 2.002", "H 0.347 -2.498 -1.190", "H 1.152 2.383 -2.316", "H -0.489 4.107 -1.478", "H 1.552 1.005 -1.838", "H 1.652 -3.097 -1.843", "H -0.482 2.618 -0.880", "H 0.732 3.505 0.573", "H 0.598 2.441 1.672"], "saddle 6": ["N -0.664 0.936 -1.331", "Si 0.026 -0.573 -0.695", "N 0.498 -0.132 0.964", "F -1.440 -1.275 -0.065", "N 0.903 -2.960 0.022", "Si 2.623 -3.143 -0.149", "F -0.209 -1.534 -2.063", "F 1.635 -0.356 -1.208", "O -2.326 2.879 1.341", "O 1.100 3.000 -1.370", "O -3.332 0.245 1.133", "O 0.449 2.600 1.373", "H -1.128 0.814 -2.232", "H -1.353 1.354 -0.704", "H -0.046 -0.581 1.700", "H 1.483 -0.292 1.170", "H 0.535 -3.043 0.971", "H 3.294 -2.093 0.652", "H 3.141 -4.459 0.324", "H 2.967 -3.018 -1.584", "H 0.331 -3.539 -0.593", "H -4.102 0.245 0.545", "H -2.653 1.957 1.256", "H 0.646 3.742 -1.796", "H -1.343 2.798 1.355", "H -2.668 -0.319 0.677", "H 0.450 2.220 -1.435", "H 0.732 2.925 0.492", "H 0.451 1.600 1.251"], "the products' complex": ["N -0.992 -0.633 -1.041", "Si 0.870 -0.378 -1.638", "N 1.095 -2.094 -1.575", "F 2.416 -0.145 -2.304", "N -2.041 1.945 0.110", "Si -1.632 3.409 -0.711", "F -0.101 0.707 1.886", "F 0.197 0.377 -2.949", "O -1.050 -1.764 1.785", "O 2.094 -0.423 2.763", "O 1.589 -2.720 1.233", "O 1.217 0.600 -0.357", "H -1.454 0.274 -0.835", "H -1.076 -1.188 -0.175", "H 1.883 -2.493 -2.081", "H -1.425 1.628 0.872", "H -3.017 1.819 0.382", "H -2.545 3.564 -1.871", "H -1.737 4.654 0.106", "H -0.231 3.305 -1.183", "H 0.301 -2.731 -1.599", "H -0.207 -2.248 1.648", "H -0.755 -0.825 1.896", "H 2.836 0.133 2.484", "H 1.278 0.069 2.470", "H 1.516 -2.464 0.282", "H 1.888 -1.910 1.706", "H 0.640 0.635 0.450", "H -1.558 -1.102 -1.754"], "saddle 7": ["N -1.576 0.338 1.669", "Si 0.078 -0.261 1.596", "N 0.811 -1.294 2.757", "F -0.475 -1.643 0.674", "N 1.078 0.249 0.177", "Si 2.541 1.194 0.449", "F 0.632 1.157 2.438", "F -0.408 -0.366 -3.237", "O -2.486 1.903 -0.393", "O 1.564 -1.737 -2.134", "O -2.083 -1.628 -1.575", "O -0.201 1.481 -1.626", "H -1.767 0.957 2.456", "H -2.292 -0.388 1.645", "H 0.668 -2.298 2.763", "H 1.212 -0.944 3.620", "H 1.284 -0.561 -0.426", "H 3.366 1.054 -0.779", "H 2.210 2.626 0.622", "H 3.343 0.715 1.598", "H -3.218 1.416 -0.800", "H -0.313 0.743 -2.347", "H -2.172 1.319 0.370", "H 1.196 -2.604 -1.910", "H 0.823 -1.258 -2.589", "H -1.505 -1.176 -2.235", "H -1.545 -1.635 -0.760", "H 0.354 0.948 -0.755", "H -1.117 1.691 -1.266"], "intermediate 6": ["N -2.334 0.606 1.268", "Si -0.715 0.177 1.710", "N 0.011 -0.225 3.208", "F -1.073 -1.500 1.421", "N 0.467 0.095 0.264", "Si 2.073 -0.659 0.594", "F -0.283 1.830 1.892", "F -0.401 -0.922 -2.164", "O 1.187 2.526 -1.157", "O 1.205 0.778 -3.268", "O -0.725 -3.155 -0.796", "O -2.477 0.681 -1.639", "H -2.679 1.522 1.545", "H -3.062 -0.098 1.370", "H -0.060 -1.149 3.620", "H 0.334 0.481 3.862", "H 0.046 -0.388 -0.564", "H 2.804 0.235 1.512", "H 1.863 -1.998 1.170", "H 2.769 -0.750 -0.708", "H 1.269 1.954 -1.961", "H -1.736 0.081 -1.892", "H 2.091 2.806 -0.952", "H 0.610 0.076 -2.878", "H 2.065 0.347 -3.380", "H -0.601 -2.383 -1.401", "H -0.864 -2.722 0.067", "H 0.652 1.058 -0.087", "H -2.437 0.697 -0.653"], "saddle 8": ["N 0.881 1.623 1.364", "Si 1.835 1.814 -0.001", "N 2.596 0.434 -0.657", "F 3.064 2.754 0.513", "N -0.344 0.265 -1.077", "Si -1.582 1.329 -1.651", "F 1.223 2.789 -1.142", "F -0.709 -0.881 1.612", "O -2.019 -2.676 0.221", "O 1.716 -1.797 0.988", "O 0.466 -3.430 -0.924", "O -2.717 0.770 2.001", "H 0.855 2.324 2.100", "H 0.252 0.835 1.521", "H 2.234 0.049 -1.527", "H 3.616 0.461 -0.685", "H -0.537 -0.223 -0.196", "H -2.902 0.675 -1.888", "H -1.138 1.914 -2.940", "H -1.800 2.403 -0.652", "H -2.559 -2.172 -0.406", "H -1.562 -1.986 0.774", "H 0.834 -1.465 1.290", "H -0.004 -0.419 -1.755", "H 2.084 -1.049 0.462", "H 1.007 -2.895 -0.298", "H -0.452 -3.239 -0.631", "H -1.950 0.157 1.860", "H -2.388 1.638 1.723"], "saddle 9": ["N 0.609 -1.705 0.500", "Si 1.108 -0.085 0.599", "N 0.497 0.831 -0.832", "F 2.699 -0.103 0.300", "N 0.927 0.829 2.008", "Si 2.034 1.910 2.802", "F -1.639 -0.003 0.510", "F 0.856 -0.159 -3.212", "O -2.428 -1.376 -1.589", "O 0.115 -2.495 -2.253", "O -1.946 0.532 2.994", "O -1.703 0.443 -3.658", "H -0.358 -1.883 0.771", "H 1.233 -2.397 0.917", "H 0.841 1.799 -0.845", "H -0.531 0.863 -0.705", "H 0.011 0.744 2.470", "H 2.855 2.616 1.788", "H 2.957 1.206 3.730", "H 1.239 2.887 3.583", "H 0.699 0.403 -1.799", "H -1.614 -1.869 -1.831", "H -2.170 -0.872 -0.772", "H 0.422 -1.666 -2.707", "H 0.374 -2.335 -1.318", "H -2.334 1.415 3.071", "H -1.927 0.338 2.012", "H -0.735 0.260 -3.573", "H -2.092 -0.130 -2.961"], "saddle 10": ["N -2.075 0.986 1.414", "Si -0.537 0.254 1.858", "N -0.104 -0.520 3.324", "F -1.082 -1.271 1.194", "N 0.658 0.402 0.493", "Si 2.174 1.270 0.718", "F 0.034 1.781 2.451", "F -1.466 0.126 -2.866", "O 1.525 -2.070 -1.518", "O 1.162 -0.009 -3.437", "O -1.204 -2.075 -1.420", "O -0.960 1.627 -1.004", "H -2.346 1.823 1.928", "H -2.875 0.360 1.337", "H -0.288 -1.500 3.509", "H 0.257 -0.016 4.126", "H 0.821 -0.499 0.033", "H 1.958 2.726 0.563", "H 2.806 0.993 2.029", "H 3.095 0.811 -0.352", "H 1.893 -2.919 -1.804", "H -1.225 1.008 -1.802", "H 0.541 -2.199 -1.503", "H 0.189 0.065 -3.294", "H 1.426 -0.721 -2.816", "H -1.358 -1.263 -1.970", "H -1.260 -1.768 -0.493", "H -0.114 1.078 -0.422", "H -1.647 1.518 -0.277"]}, "notes_on_the_results": {"doubts": ["Another path's highest level is nearly as low, and its barrier differs by over 10 kJ/mol. Which of the two is taken is uncertain."]}, "run_times": ["search by a learned potential (OrbMol-v2) plus a model of solvation (29 atoms): 690 s on 32 vCPUs (Intel Xeon).", "convergence of saddles, with the descents to their ends, by B3LYP-D4 in C-PCM water, in PySCF, 10 runs (29 atoms): 480 to 1,117 s each on 8 vCPUs (AMD EPYC, Intel Xeon).", "relaxation of the lowest candidates by B3LYP-D4 in C-PCM water, in PySCF, 9 runs (29 atoms): 424 to 689 s each on 8 vCPUs (AMD EPYC, Intel Xeon).", "vibrations by B3LYP-D4 in C-PCM water, in PySCF, 18 runs (29 atoms): 417 to 797 s each on 32 vCPUs (AMD EPYC, Intel Xeon).", "def2-TZVPD single points in PySCF, in four functionals in SMD water, and in ωB97M-V also in C-PCM and a vacuum, 24 runs (2 to 29 atoms): 11 to 2,069 s each on 4 vCPUs (AMD EPYC, Intel Xeon).", "search by a learned potential (OrbMol-v2) plus a model of solvation, 3 runs (14 to 15 atoms): 176 to 422 s each on 16 vCPUs (AMD EPYC).", "relaxation of the lowest candidates by B3LYP-D4 in C-PCM water, in PySCF, 6 runs (2 to 15 atoms): 12 to 178 s each on 4 vCPUs (AMD EPYC, Intel Xeon).", "vibrations by B3LYP-D4 in C-PCM water, in PySCF (14 atoms): 147 s on 16 vCPUs (AMD EPYC).", "vibrations by B3LYP-D4 in C-PCM water, in PySCF, 5 runs (2 to 15 atoms): 7 to 337 s each on 4 vCPUs (AMD EPYC, Intel Xeon).", "search by a learned potential (OrbMol-v2) plus a model of solvation, 3 runs (2 to 9 atoms): 11 to 204 s each on 4 vCPUs (AMD EPYC)."]}